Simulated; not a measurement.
{"material": "amorphous SiO₂/largely crystalline HfO₂ with an oxide layer of 75% Ba and 25% Yb", "family": "dipole layers between amorphous silica and largely crystalline hafnia", "design": {"dopant": "Yb", "codopant": "Ba", "share": 75}, "added_cations_1e14_per_cm2": {"Ba": 5.44, "Yb": 1.81}, "method": "Learned potentials made this structure. NEP89 quenched the two films, and PET-MAD relaxed them, and then, with every mass set to 25 u, melted the middle of the stack at 5000 K, held it at 3200 K for 4.5 ps, cooled it to 1400 K in 9 ps and then to 100 K, and relaxed it. r²SCAN in VASP at 420 eV (PAW, Γ point, dipole correction) then relaxed it for up to 12 steps, towards 0.12 eV/Å. Atoms tagged 0 stayed where the potentials put them, and those tagged 2 moved as one body. A threshold shift is the vacuum step of a blank, which is the same stack with a layer of HfO₂, less this stack's. The learned potential is poor for open 4f shells, so it melted Lu in place of Yb, and only the DFT relaxation tells the two apart. There Yb is trivalent, with its 4f electrons held in the core, so their levels are left out of the gap. Our DFT code has no PAW file of Eu, Gd or Yb with 4f in the core, so VASP calculated these cells. The undoped ones are our DFT code's.", "check_against_measurements": "This method missed its check: for six elements, differences between mean shifts were 0.32 V off, where 0.25 was allowed and predicting no change gives 0.44. That supports a large change's direction, and not its size. The other quantities are unchecked. No measured shift was compared for Ba. No measured shift was compared for Yb.", "limits": "There is no silicon channel, gate metal or fixed charge, and the layer was put at the interface by hand. The potentials have no explicit long-range electrostatics. PET-MAD's energies favour large dipoles more than r²SCAN's do, so it probably exaggerates differences between layers. The slab's free faces can set its gap. The melt's height is fixed by an assumed volume for each oxide, which the added thickness mostly repeats.", "note": "This is one small glass. Its step scatters from glass to glass by 0.6 to 1.2 V, depending on the layer, so only the mean of many is a prediction. A state's shares are of its weight inside VASP's PAW spheres, and another division would give other shares.", "zero_of_the_shifts": "The blank only adds HfO₂ to HfO₂, which should shift nothing, yet its vacuum step lies 0.26 ± 0.05 V from that of the stack with no layer, for an unknown cause. So the zero of these shifts is unsure by about that much, and those from the blank were mostly more negative than the measured ones.", "threshold_shift_of_all_cells_V": {"mean": -1.179, "standard_error": 0.086, "cells": 127, "mean_from_the_stack_with_no_layer": -0.911}, "r2SCAN": {"vacuum_step_hafnia_less_silica_eV": 0.129, "slab_gap_eV": 3.868, "highest_filled_state_shares": {"O": 0.95, "Si": 0.0, "Hf": 0.05, "Ba": 0.0, "Yb": 0.0}, "lowest_empty_state_shares": {"O": 0.32, "Si": 0.09, "Hf": 0.14, "Ba": 0.05, "Yb": 0.41}, "threshold_shift_V": -2.514, "largest_force_left_eV_per_angstrom": 0.248, "dopants": {"Ba": {"effective_coordination_number": 5.86, "oxygen_bond_angstrom": 2.751, "share_of_its_oxygens_on_Si": 0.48, "share_of_its_oxygens_on_Hf": 0.68}, "Yb": {"effective_coordination_number": 4.8, "oxygen_bond_angstrom": 2.16, "share_of_its_oxygens_on_Si": 0.2, "share_of_its_oxygens_on_Hf": 1.0}}, "Si_O_Si_bridges": 42, "oxygens_on_one_Si": 12, "O_O_bonds": 0}, "structure_from_the_learned_potentials": {"cell_angstrom": [10.5, 10.5, 30.0], "elements": "O Si Si Si O O O Si O O O Si Si O Si O Si Si Si O Si O O Si O O O Si Si O O O O O Si O O Si O O Si O O O O Si O O Si O O O O Si O Si O O O Si Si O O Si O O O O O O O O Hf O O Hf O O O O Hf O O Hf Hf O Hf O O O Hf O Hf O O O O O Hf O Hf O O O Hf O O Hf O O Hf Hf O O Hf O O O O Hf Hf O O O O Hf O Hf O O Hf O O O Hf O O O Hf O Hf O O Hf O O O Ba Yb Ba O Yb O O O Ba Ba O Ba Ba O", "tags": "11100011111001000110111001011001110001011000001100101011000001110010000121212211121221122211111221212111221211112122221122111122221211222222112111111111111111111", "positions_angstrom": [[1.277, 7.283, 12.72], [4.069, 4.468, 11.648], [6.326, 7.456, 9.397], [1.159, 3.825, 6.22], [6.919, 7.622, 6.235], [6.469, 1.469, 6.457], [10.101, 4.233, 10.212], [0.585, 7.36, 14.231], [1.438, 3.14, 14.218], [8.03, 2.55, 10.769], [8.039, 10.397, 11.39], [8.874, 3.632, 6.545], [10.361, 4.846, 8.72], [2.453, 0.906, 13.341], [3.841, 4.795, 6.024], [1.033, 4.197, 7.806], [7.846, 0.888, 7.134], [8.279, 1.0, 10.266], [3.991, 9.211, 10.285], [4.77, 3.497, 5.624], [6.863, 5.832, 12.021], [9.893, 1.079, 10.078], [10.05, 6.071, 14.199], [8.081, 8.376, 7.119], [1.217, 0.791, 8.456], [3.839, 7.798, 13.087], [1.856, 8.238, 7.637], [2.448, 0.607, 11.702], [0.469, 0.021, 9.62], [8.982, 2.022, 6.838], [10.392, 9.069, 9.089], [7.07, 6.911, 13.149], [2.9, 8.058, 10.644], [1.48, 7.259, 15.592], [2.26, 1.358, 7.354], [3.602, 4.779, 7.623], [3.718, 9.927, 8.847], [9.066, 3.665, 11.385], [2.317, 4.683, 5.431], [10.207, 8.702, 14.196], [7.889, 3.315, 17.116], [7.567, 8.204, 8.679], [1.594, 2.268, 6.205], [10.159, 4.002, 5.594], [4.715, 6.122, 5.702], [6.066, 3.047, 6.508], [5.504, 4.98, 12.166], [5.452, 8.554, 10.186], [0.318, 7.854, 8.113], [0.245, 6.421, 8.886], [1.285, 10.194, 11.021], [8.157, 9.908, 6.578], [7.384, 4.64, 17.931], [4.162, 3.597, 8.565], [8.173, 4.905, 11.905], [2.794, 7.223, 12.075], [7.372, 3.883, 5.983], [3.384, 2.216, 8.166], [7.768, 0.681, 8.72], [3.17, 9.232, 7.471], [5.41, 7.195, 6.712], [4.132, 3.866, 10.151], [6.941, 6.5, 10.513], [2.311, 2.573, 13.014], [5.585, 6.609, 8.227], [2.811, 0.039, 6.577], [6.604, 2.273, 17.116], [9.612, 7.793, 6.992], [8.996, 4.578, 7.868], [4.389, 8.449, 6.78], [5.712, 3.369, 8.079], [3.873, 10.483, 11.301], [4.228, 0.047, 24.14], [8.458, 3.754, 15.626], [5.701, 0.048, 22.755], [3.035, 6.891, 20.358], [2.936, 8.805, 24.512], [8.221, 7.047, 22.561], [9.418, 8.734, 20.841], [6.438, 8.532, 16.602], [2.87, 10.475, 20.374], [8.224, 3.548, 22.562], [10.046, 0.304, 19.542], [4.228, 3.548, 24.143], [6.812, 5.301, 23.047], [6.939, 8.935, 20.908], [2.117, 5.644, 17.261], [5.696, 7.049, 22.753], [0.129, 1.798, 24.563], [0.129, 8.799, 24.566], [8.009, 7.242, 20.452], [4.971, 3.451, 18.977], [5.88, 1.63, 19.143], [7.076, 1.632, 20.776], [9.142, 2.594, 17.908], [2.975, 0.049, 22.555], [5.376, 8.797, 24.568], [4.317, 5.259, 20.725], [9.48, 3.548, 24.143], [7.117, 5.404, 20.821], [1.562, 5.302, 23.041], [3.716, 8.481, 16.745], [1.747, 5.255, 20.931], [5.023, 0.154, 18.025], [1.566, 1.8, 23.04], [0.444, 7.051, 22.75], [1.001, 0.761, 16.368], [6.816, 1.798, 23.048], [7.582, 0.171, 18.575], [1.803, 1.9, 20.873], [9.874, 0.657, 17.511], [0.302, 8.586, 19.416], [5.7, 3.549, 22.756], [1.719, 7.168, 18.719], [1.565, 8.8, 23.039], [0.449, 0.05, 22.75], [0.127, 5.3, 24.566], [5.374, 5.299, 24.569], [1.715, 8.704, 20.951], [3.18, 3.505, 20.38], [9.478, 7.049, 24.143], [8.226, 0.042, 22.563], [0.566, 4.688, 16.425], [4.093, 8.777, 20.035], [2.261, 4.034, 18.622], [8.304, 10.449, 20.488], [2.973, 3.55, 22.559], [9.483, 0.046, 24.142], [8.187, 5.301, 24.517], [8.189, 1.8, 24.518], [5.035, 8.475, 18.184], [2.933, 5.304, 24.512], [8.683, 0.493, 15.913], [6.682, 7.188, 18.877], [6.814, 8.799, 23.046], [2.969, 7.058, 22.557], [0.448, 3.551, 22.751], [2.937, 1.801, 24.512], [4.225, 7.05, 24.141], [5.377, 1.798, 24.569], [5.797, 5.31, 19.257], [1.981, 2.177, 11.428], [8.187, 8.798, 24.519], [10.19, 4.195, 14.704], [4.213, 1.501, 20.282], [3.685, 3.411, 12.846], [10.195, 9.032, 17.502], [4.975, 6.823, 14.943], [6.797, 0.072, 16.635], [9.963, 3.958, 20.113], [2.978, 5.647, 11.656], [1.768, 9.214, 16.679], [4.227, 6.513, 18.569], [9.545, 6.802, 19.235], [3.526, 4.972, 16.181], [3.085, 2.505, 16.621], [8.584, 6.979, 16.786], [9.791, 3.214, 12.769], [9.906, 0.672, 13.754], [9.027, 8.064, 11.718], [1.924, 10.02, 18.693]]}, "structure_after_r2SCAN": {"cell_angstrom": [10.5, 10.5, 30.0], "elements": "O Si Si Si O O O Si O O O Si Si O Si O Si Si Si O Si O O Si O O O Si Si O O O O O Si O O Si O O Si O O O O Si O O Si O O O O Si O Si O O O Si Si O O Si O O O O O O O O Hf O O Hf O O O O Hf O O Hf Hf O Hf O O O Hf O Hf O O O O O Hf O Hf O O O Hf O O Hf O O Hf Hf O O Hf O O O O Hf Hf O O O O Hf O Hf O O Hf O O O Hf O O O Hf O Hf O O Hf O O O Ba Yb Ba O Yb O O O Ba Ba O Ba Ba O", "tags": "11100011111001000110111001011001110001011000001100101011000001110010000121212211121221122211111221212111221211112122221122111122221211222222112111111111111111111", "positions_angstrom": [[1.282, 7.346, 12.459], [4.111, 4.467, 11.631], [6.337, 7.441, 9.394], [1.159, 3.825, 6.22], [6.919, 7.622, 6.235], [6.469, 1.469, 6.457], [10.123, 4.224, 10.185], [0.615, 7.362, 13.974], [1.416, 3.217, 14.031], [8.016, 2.576, 10.648], [7.922, 10.427, 11.382], [8.874, 3.632, 6.545], [10.361, 4.846, 8.72], [2.504, 0.931, 13.296], [3.841, 4.795, 6.024], [1.033, 4.197, 7.806], [7.846, 0.888, 7.134], [8.245, 0.998, 10.259], [4.023, 9.181, 10.26], [4.77, 3.497, 5.624], [6.896, 5.828, 11.997], [9.882, 0.998, 10.162], [10.06, 6.111, 13.866], [8.081, 8.376, 7.119], [1.217, 0.791, 8.456], [3.87, 7.869, 12.818], [1.856, 8.238, 7.637], [2.503, 0.582, 11.67], [0.488, 0.008, 9.628], [8.982, 2.022, 6.838], [10.392, 9.069, 9.089], [7.11, 6.955, 13.081], [2.921, 7.991, 10.419], [1.533, 7.242, 15.299], [2.26, 1.358, 7.354], [3.602, 4.779, 7.623], [3.718, 9.927, 8.847], [9.052, 3.656, 11.308], [2.317, 4.683, 5.431], [10.28, 8.732, 14.022], [7.765, 3.474, 16.684], [7.567, 8.204, 8.679], [1.594, 2.268, 6.205], [10.159, 4.002, 5.594], [4.715, 6.122, 5.702], [6.066, 3.047, 6.508], [5.532, 4.993, 12.156], [5.492, 8.553, 10.177], [0.318, 7.854, 8.113], [0.245, 6.421, 8.886], [1.349, 10.154, 10.99], [8.157, 9.908, 6.578], [7.25, 4.815, 17.458], [4.162, 3.597, 8.565], [8.189, 4.893, 11.869], [2.801, 7.224, 11.879], [7.372, 3.883, 5.983], [3.384, 2.216, 8.166], [7.768, 0.681, 8.72], [3.17, 9.232, 7.471], [5.41, 7.195, 6.712], [4.172, 3.868, 10.135], [6.951, 6.454, 10.471], [2.328, 2.585, 12.91], [5.585, 6.609, 8.227], [2.811, 0.039, 6.577], [6.484, 2.43, 16.666], [9.612, 7.793, 6.992], [8.996, 4.578, 7.868], [4.389, 8.449, 6.78], [5.712, 3.369, 8.079], [3.918, 10.431, 11.298], [4.171, 0.216, 23.658], [8.354, 3.901, 15.208], [5.643, 0.217, 22.274], [2.972, 7.059, 19.92], [2.878, 8.973, 24.031], [8.163, 7.215, 22.079], [9.326, 8.894, 20.353], [6.368, 8.704, 16.196], [2.771, 10.646, 19.922], [8.166, 3.716, 22.08], [9.98, 0.503, 19.131], [4.171, 3.716, 23.661], [6.755, 5.469, 22.565], [6.867, 9.099, 20.435], [2.102, 5.736, 16.916], [5.638, 7.217, 22.271], [0.072, 1.966, 24.082], [0.071, 8.967, 24.084], [7.933, 7.398, 19.994], [4.936, 3.609, 18.603], [5.824, 1.786, 18.696], [7.0, 1.777, 20.31], [9.014, 2.739, 17.464], [2.918, 0.217, 22.073], [5.319, 8.965, 24.086], [4.25, 5.458, 20.258], [9.423, 3.716, 23.662], [7.046, 5.565, 20.351], [1.504, 5.471, 22.559], [3.655, 8.732, 16.33], [1.693, 5.441, 20.47], [4.984, 0.304, 17.587], [1.508, 1.968, 22.558], [0.387, 7.22, 22.268], [0.812, 0.891, 15.958], [6.758, 1.966, 22.566], [7.558, 0.33, 18.074], [1.762, 2.063, 20.414], [9.684, 0.771, 17.132], [0.23, 8.693, 18.985], [5.643, 3.717, 22.274], [1.653, 7.306, 18.291], [1.507, 8.969, 22.557], [0.392, 0.218, 22.268], [0.07, 5.468, 24.084], [5.316, 5.468, 24.087], [1.639, 8.872, 20.488], [3.164, 3.654, 19.958], [9.421, 7.217, 23.661], [8.169, 0.21, 22.081], [0.483, 4.797, 16.153], [4.005, 8.933, 19.583], [2.221, 4.142, 18.235], [8.227, 10.604, 20.025], [2.916, 3.719, 22.077], [9.426, 0.214, 23.66], [8.129, 5.469, 24.035], [8.132, 1.969, 24.036], [4.964, 8.656, 17.776], [2.876, 5.473, 24.03], [8.55, 0.608, 15.476], [6.591, 7.35, 18.438], [6.756, 8.967, 22.564], [2.911, 7.226, 22.075], [0.39, 3.719, 22.269], [2.879, 1.97, 24.03], [4.168, 7.218, 23.659], [5.32, 1.966, 24.087], [5.723, 5.48, 18.81], [2.031, 2.136, 11.329], [8.129, 8.966, 24.037], [10.151, 4.262, 14.474], [4.131, 1.631, 19.762], [3.736, 3.363, 12.768], [10.1, 9.169, 17.102], [4.912, 6.915, 14.779], [6.645, 0.245, 16.12], [9.934, 4.11, 19.652], [2.997, 5.621, 11.605], [1.656, 9.354, 16.246], [4.142, 6.665, 18.061], [9.471, 6.929, 18.802], [3.454, 4.991, 15.81], [3.015, 2.524, 16.371], [8.486, 7.161, 16.356], [9.803, 3.152, 12.629], [9.965, 0.704, 13.521], [8.987, 8.114, 11.654], [1.856, 10.164, 18.239]]}, "run_times": ["melt and quench of 2 cells with the learned potential PET-MAD, 64 runs (161 atoms): 2,278 to 5,481 s each on 4 vCPUs (AMD EPYC, Intel Xeon).", "r²SCAN relaxation in VASP, 127 runs (161 atoms): 1,347 to 9,140 s each on 16 vCPUs (AMD EPYC, Intel Xeon).", "HSE06 single point in VASP, 4 runs (161 atoms): 1,898 to 2,344 s each on 16 vCPUs (AMD EPYC)."]}